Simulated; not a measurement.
{"formula": "YbPt(CO3)2", "space_group": "P-1", "property": "magnetic ground state among collinear orders", "method": {"name": "r²SCAN", "program": "dft", "known_error": "On compounds of Ce, Yb and the actinides in our tests, it told rightly whether a magnet has a net moment or is an antiferromagnet in 29 of 41, and gave moments to 30 of 43 that have no magnetic order. Its competing phases and elements may have used any of our builds. Put on one zero, their energies agreed within 0.13 meV per atom in nine of ten, but about one magnetic run in fifty ended in another state."}, "notes": ["The moments are spins alone, and a site's is that within a sphere whose radius is about 0.4 of its atom's shortest bond.", "The values with spin–orbit coupling rest on a further run, with no atom moved and the spins started along c. All the others leave it out.", "The polarisation is averaged over about 0.1 eV, and is negative since it favours the spin of the negative moments.", "r²SCAN binds trivalent Yb too weakly, by about 0.6 eV for each Yb atom beyond its usual error, and divalent YbCl₂ by 0.4, in our tests against measurement.", "r²SCAN can give a metal moments that are too large, or that the real one lacks, and can choose the wrong order."], "caution": "Some of these results are doubtful; see the notes after them.", "values": {"magnetic_order": "ferrimagnetic", "kind_of_order_is_decided_in_this_method": false, "net_moment_μB_per_formula_unit": 0.0, "site_moments_μB": {"Yb": 0.29, "Pt": -0.17}, "spin_polarisation_at_fermi_level_percent": -100, "whole_band_gap_of_the_insulating_spin_eV": 0.91, "with_spin_orbit": {"sizes_of_spin_moments_μB": {"Yb": 0.22, "Pt": 0.17}, "net_spin_moment_μB_per_formula_unit": 0.09}, "without_it_on_the_same_k_points": {"sizes_of_spin_moments_μB": {"Yb": 0.29, "Pt": 0.17}, "net_spin_moment_μB_per_formula_unit": 0.0}, "list_of_orders": [{"order": "parallel spins on Pt with Yb opposed", "energy_meV_per_magnetic_atom": 0}, {"order": "spins opposed in all of the Pt–Pt pairs at 4.14 Å, all at 4.92 Å, all at 6.55 Å and none of the Pt–Yb pairs at 3.86 Å", "energy_meV_per_magnetic_atom": 1.9}, {"order": "spins opposed in all of the Pt–Pt pairs at 4.14 Å, none at 4.92 Å, none at 6.55 Å and all of the Pt–Yb pairs at 3.86 Å", "energy_meV_per_magnetic_atom": 2.6}]}, "structure": {"cell": {"a": 4.143, "b": 4.915, "c": 6.553, "alpha": 96.81, "beta": 95.55, "gamma": 109.02}, "sites": [["Yb", "1a", 0, 0, 0], ["Pt", "1g", 0, 0.5, 0.5], ["C", "2i", 0.5047, 0.3695, 0.7771], ["O", "2i", 0.183, 0.2768, 0.6988], ["O", "2i", 0.2779, 0.3975, 0.2723], ["O", "2i", 0.4082, 0.7663, 0.0867]], "relaxed_in": "r²SCAN", "starting_structure": "a calculated one from the Alexandria database"}, "ground_state": {"method": "r²SCAN", "program": "dft", "energy_above_hull_meV_per_atom": 137}, "notes_on_the_results": {"notes": ["By their coarse meshes of k-points, the list's energies can be several meV off.", "The magnetic order is undecided, since the lowest states are too close to rank with confidence. The values are for one of them. Spins are opposed in all of the Pt–Yb pairs at 3.86 Å and in none of the Pt–Pt pairs at 4.14 Å.", "This is the lowest state found from ten collinear starts. The list's distances and energies, per Yb or Pt atom, are from rougher runs with fewer k-points, on the structure relaxed from parallel spins. With the full k-points, and relaxed only where that promised a gain, the best other state whose large spins aren't parallel lies 1.9 meV per Yb or Pt atom higher. The list leaves out further states, from +2.8 up.", "It is a half-metal, with its gap in the spin of the positive moments. r²SCAN puts ytterbium's filled 4f states too high, which often closes a gap, and then makes its magnetic order and spin polarisation unreliable. In that functional the crystal's electrons nearly fill whole bands, so the real one may well be a semiconductor.", "Spin–orbit coupling takes the ground state's density of states at the Fermi level from 0.48 to 0.69 per eV per atom. So large a change may come from a sharp peak, and is then unreliable.", "Its moment on Yb probably comes from its 4f states lying too high, since divalent Yb has none."]}}